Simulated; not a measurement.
{"formula": "C12H19BiCl2N2", "space_group": "P-1", "property": "Bader charges", "method": {"name": "r²SCAN+rVV10, with Bader's analysis of the density", "program": "our DFT code", "known_error": "In our tests on over 100 crystals, our DFT code's and VASP's mean charges of an element differed by 0.01 e in the median, and by about 0.3 e at most, in perchlorates, where our DFT code's match a calculation with all the electrons."}, "notes": ["Sites are numbered by element in the order of the structure's list, and are given only where an element's atoms differ by 0.05 e or more.", "A Bader charge is not an oxidation state: in a salt it's usually smaller, and in an alloy it also counts how the atoms share the space.", "Our own script averages the atoms' charges, and gives any maximum of the density on a bond between two like atoms of a non-metal or metalloid to those atoms.", "The values leave out spin–orbit coupling.", "The remaining notes are on the crystal's structure and ground state.", "Without spin–orbit coupling, the gap in r²SCAN+rVV10 of a compound of Pb, Bi or Po can be far wider than the real one, as it is in PbTe and Bi₂Te₃.", "With spin–orbit coupling a gap in r²SCAN+rVV10 is usually too narrow, so it needn't be nearer the real one than the gap without."], "structure": {"cell": {"a": 8.143, "b": 10.122, "c": 10.248, "alpha": 66.32, "beta": 75.54, "gamma": 82.54}, "sites": [["N", "2i", 0.2095, 0.2253, 0.4335], ["N", "2i", 0.2822, 0.3389, 0.8356], ["H", "2i", 0.0069, 0.1466, 0.393], ["H", "2i", 0.032, 0.8396, 0.4331], ["H", "2i", 0.0327, 0.6819, 0.5922], ["H", "2i", 0.0614, 0.2295, 0.961], ["H", "2i", 0.0717, 0.4732, 0.8706], ["H", "2i", 0.2156, 0.441, 0.987], ["H", "2i", 0.2125, 0.9072, 0.0808], ["H", "2i", 0.2261, 0.3969, 0.2306], ["H", "2i", 0.2425, 0.7274, 0.9711], ["H", "2i", 0.2396, 0.1644, 0.0415], ["H", "2i", 0.2534, 0.0041, 0.4649], ["H", "2i", 0.2726, 0.8051, 0.7026], ["H", "2i", 0.2804, 0.2234, 0.2212], ["H", "2i", 0.2708, 0.5581, 0.7993], ["H", "2i", 0.4233, 0.3084, 0.2668], ["H", "2i", 0.4283, 0.0971, 0.4543], ["H", "2i", 0.4734, 0.577, 0.2475], ["H", "2i", 0.4848, 0.3074, 0.9415], ["H", "2i", 0.4785, 0.7655, 0.1957], ["C", "2i", 0.027, 0.2114, 0.4514], ["C", "2i", 0.1974, 0.2037, 0.938], ["C", "2i", 0.2052, 0.4603, 0.876], ["C", "2i", 0.2273, 0.943, 0.9635], ["C", "2i", 0.2262, 0.0896, 0.8751], ["C", "2i", 0.2435, 0.8412, 0.9011], ["C", "2i", 0.243, 0.1325, 0.7254], ["C", "2i", 0.2589, 0.8843, 0.7515], ["C", "2i", 0.2603, 0.031, 0.6628], ["C", "2i", 0.2897, 0.2928, 0.2782], ["C", "2i", 0.2921, 0.0829, 0.4993], ["C", "2i", 0.4648, 0.325, 0.8336], ["Bi", "2i", 0.2464, 0.3678, 0.5828], ["Cl", "2i", 0.0878, 0.6201, 0.2935], ["Cl", "2i", 0.4186, 0.683, 0.5144]], "relaxed_in": "r²SCAN+rVV10", "starting_structure": "a measured one from the Crystallography Open Database"}, "values": {"mean_charges_e": {"N": -1.1, "H": 0.04, "C": 0.1, "Bi": 1.55, "Cl": -0.7}, "charges_of_unlike_sites_e": {"H1": 0.01, "H2": 0.05, "H3": 0.05, "H4": 0.07, "H5": 0.05, "H6": 0.01, "H7": 0.06, "H8": 0.06, "H9": 0.04, "H10": 0.01, "H11": 0.03, "H12": 0.06, "H13": 0.0, "H14": 0.06, "H15": 0.05, "H16": 0.06, "H17": 0.05, "H18": 0.01, "H19": 0.06, "C1": 0.29, "C2": 0.31, "C3": 0.29, "C4": -0.04, "C5": -0.02, "C6": -0.05, "C7": -0.32, "C8": -0.06, "C9": -0.03, "C10": 0.29, "C11": 0.31, "C12": 0.29}, "mean_basin_volumes_Å3": {"N": 9.1, "H": 6.7, "C": 9.9, "Bi": 22.4, "Cl": 31.8}}, "ground_state": {"method": "r²SCAN+rVV10", "program": "our DFT code", "energy_above_hull_meV_per_atom": 164, "magnetic_order": "none"}, "notes_on_the_results": {"notes": ["The basins leave out 7% of the cell, where the density is under 0.001 electrons per bohr³."]}, "run_times": {"this_property": ["Our DFT code, r²SCAN+rVV10 single point with Bader charges (72 atoms, 60 k-points): 60 s on 16 vCPUs (Intel Xeon)."]}}